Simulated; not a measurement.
{"formula": "Tm2Co12P7", "space_group": "P-6", "property": "orbital make-up of the electronic states", "method": {"name": "r²SCAN, with Löwdin's projections of the states", "program": "our DFT code", "known_error": "In our tests on 61 crystals, our DFT code and VASP agreed within 0.05 eV on a centre and 1 point on a share nine times in ten, but another choice of orbitals often changes a share by 10 to 60% of itself, and typically moves a centre by 0.1 eV, or by 0.3 for an early metal's d and 0.7 for a metal's p."}, "notes": ["Our DFT code projects the states on free atoms' orbitals, made orthogonal by Löwdin's method, and our own script averages over energy, so counts and shares are approximate.", "A shell's centre is the mean energy of the middle 80% of its filled states, over all its element's atoms, and its marks are the means around their 10% and 90% points. Its count includes its share of the bonds, so a formally empty shell has one too.", "Energies are from the Fermi level, and states are counted down to −12 eV, or −17 for Tm 5d and P 3p. A shell may have gaps between its marks, so its centre is a mean and needn't be a level. Weight in a distant band can pull a mark far out, and the centre too.", "Densities of states are of both spins, and are converged to about 5%, except beside narrow peaks and in dips. Those at the Fermi level are averaged over about 0.1 eV, so beside a steep edge they take in its tail.", "The rest of the states lies in shells that aren't named, such as most elements' outer s, or in no orbital, as between the atoms. Most metals' empty p shells aren't projected on, so their neighbours' counts and shares take in part of that weight.", "The d shell of Tm is wide enough to take in part of the neighbours' states, so its weight in the filled states and at the Fermi level can be too high.", "The remaining notes are on the crystal's structure and ground state.", "Tm is calculated as trivalent, with its 4f electrons held in the core, so their moment and levels are left out. Its PAW file is pslibrary's, regenerated with an added f projector that was set by agreement with VASP.", "r²SCAN puts the magnetic metals Cr, Fe and Co too low in energy beside many of their compounds, so one that has been made can seem unstable, most of all where that element is among its competing phases.", "r²SCAN can give a metal moments that are too large, or that the real one lacks, and can choose the wrong order."], "structure": {"cell": {"a": 8.896, "c": 3.563}, "sites": [["Tm", "1a", 0, 0, 0], ["Tm", "1d", "1/3", "2/3", 0.5], ["Co", "3j", 0.0998, 0.3935, 0], ["Co", "3j", 0.3936, 0.2145, 0], ["Co", "3k", 0.049, 0.7674, 0.5], ["Co", "3k", 0.5375, 0.1045, 0.5], ["P", "1e", "2/3", "1/3", 0], ["P", "3j", 0.0765, 0.6296, 0], ["P", "3k", 0.2618, 0.0413, 0.5]], "relaxed_in": "r²SCAN", "starting_structure": "a calculated one from the Materials Project"}, "values": {"filled_shells": {"Tm 5d": {"electrons_per_atom": 2.5, "centre_eV": null, "lower_mark_eV": null, "upper_mark_eV": -0.7}, "Co 3d": {"electrons_per_atom": 7.9, "centre_eV": -2.27, "lower_mark_eV": -4.9, "upper_mark_eV": -0.8}, "P 3p": {"electrons_per_atom": 3.7, "centre_eV": -5.54, "lower_mark_eV": -7.4, "upper_mark_eV": -2.8}}, "states_at_the_fermi_level_per_eV_per_atom": 0.38, "mean_states_per_eV_per_atom_in_ranges_from_the_fermi_level": {"−1.5 to 0 eV": 1.06, "−0.3 to 0 eV": 0.39, "0 to 0.3 eV": 0.36, "0 to 1.5 eV": 0.53}, "shares_at_the_fermi_level_percent": {"Co 3d": 73, "P 3p": 13, "Tm 5d": 8, "the rest": 6}, "states_at_the_fermi_level_per_eV_per_atom_of_its_element": {"Tm 5d": 0.3, "Co 3d": 0.49, "P 3p": 0.15}}, "ground_state": {"method": "r²SCAN", "program": "our DFT code", "energy_above_hull_meV_per_atom": 1, "magnetic_order_without_4f_moments": "ferromagnetic"}, "notes_on_the_results": {"notes": ["Part of Tm 5d lies far down, among the s bands, which pull its lower mark down to −10.7 eV, and can pull its centre too, which comes out at −3.88 eV, so neither is given as a value.", "Within 1.5 eV of the Fermi level the density of states, per eV and atom and averaged over about 0.1 eV, is highest (1.84) at −1.35 eV. Within 1.5 eV of the Fermi level it is lowest (0.34) at +0.20 eV."]}, "run_times": {"this_property": ["Our DFT code, r²SCAN single point with density of states (21 atoms, 250 k-points, 1,458-point k-mesh for the density of states, spin-polarised): 3.6 min on 16 vCPUs (AMD EPYC)."]}}